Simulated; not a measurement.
{"formula": "BaIrO3", "space_group": "C2/m", "property": "optical response and colour of a metal", "method": {"name": "r²SCAN", "program": "dft", "known_error": "In our tests on 21 metals, its reflectance near 633 nm missed the measured one by 4 percentage points in the median, but by 19 to 28 in copper, TiN and AuAl₂, and in an earlier test by 38 in VN."}, "notes": ["The spectrum is that of independent particles, without local fields or spin–orbit coupling. The free electrons' damping isn't calculated, but taken as 0.1 eV. The transitions between bands are smeared by 0.1 eV, and their lifetimes, which would smooth peaks and dips, are left out.", "A reflectance is a flat surface's at normal incidence, and the colour is that of its mirror reflection in daylight. They and ε are means over polarisations. The film is free-standing and has that mean ε, and the sunlight is AM1.5G. The sphere is far smaller than the wavelength, and a value for a range is a mean over photon energy. The dip is the lowest clear local minimum from 390 to 750 nm, and its place is only rough.", "These are the figures of the magnetic order that is given, and can change much with that order. The plasma energy and colour can be far off if the moments are false.", "The lowest plasmon is taken as the first energy at which ε₁ rises through zero with an ε₂ under 2, or under 5 if that zero is sharp.", "The remaining notes are on the crystal's structure and ground state.", "A real form can lie above another if it is made at high pressure or temperature. DFT can also misrank two forms, as r²SCAN puts rutile above anatase, and hcp Co above bcc.", "Without a U, r²SCAN can turn an insulating oxide or halide with moments into a metal.", "r²SCAN can give a metal moments that are too large, or that the real one lacks, and can choose the wrong order."], "caution": "The crystal's structure or ground state is in some doubt; see the notes after the results.", "structure": {"cell": {"a": 10.096, "b": 5.751, "c": 14.897, "beta": 103.36}, "sites": [["Ba", "4i", 0.1342, 0, 0.4265], ["Ba", "4i", 0.2709, 0, 0.7482], ["Ba", "4i", 0.3523, 0, 0.0763], ["Ir", "2a", 0, 0, 0], ["Ir", "2d", 0, 0.5, 0.5], ["Ir", "4i", 0.0361, 0, 0.1742], ["Ir", "4i", 0.422, 0, 0.3257], ["O", "4i", 0.1428, 0, 0.9242], ["O", "4i", 0.2139, 0, 0.2705], ["O", "4i", 0.3855, 0, 0.5962], ["O", "8j", 0.0476, 0.2512, 0.762], ["O", "8j", 0.1024, 0.2313, 0.0938], ["O", "8j", 0.1141, 0.2602, 0.5836]], "relaxed_in": "r²SCAN", "starting_structure": "a measured one from the Crystallography Open Database"}, "values": {"unscreened_plasma_energy_of_free_electrons_eV": 0.47, "least_unscreened_plasma_energy_over_polarisations_eV": 0.33, "polarisation_of_plasmon_and_onset": "in the direction in which the crystal conducts best", "lowest_plasmon_eV": null, "interband_onset_eV": null, "reflectance_percent": {"450 nm": 18, "550 nm": 14, "633 nm": 22, "650 nm": 26}, "permittivity_at_633_nm": {"ε1": 3.5, "ε2": 0.95}, "dip_in_reflectance": {"wavelength_nm": 570, "reflectance_percent": 14}, "interband_ε2": {"0.5 eV": 12, "0.75 eV": 16, "1 eV": 11, "1.25 eV": 7.8, "1.5 eV": 3.4, "2 eV": 0.96, "3 eV": 1.9, "5 eV": 4.4}, "colour_CIELAB": {"L*": 46, "a*": 9, "b*": -5, "C*": 10}, "sunlight_absorbed_by_an_opaque_piece_percent": 74, "daylight_through_a_10_nm_film_percent": 86, "width_of_hyperbolic_range_eV": 0.39, "absorption_of_a_small_sphere_in_water_um2_per_um3": {"400 to 700 nm": 8.1, "700 to 1350 nm": 7.3}, "mean_interband_ε2_from_800_to_2500_nm": 11}, "ground_state": {"method": "r²SCAN", "program": "dft", "energy_above_hull_meV_per_atom": 11, "magnetic_order": "antiferromagnetic", "kind_of_order_is_decided_in_this_method": false}, "notes_on_the_results": {"notes": ["The free electrons' plasma energy is 0.47 eV (0.6 along b, 0.4 along a and 0.3 perpendicular to the ab plane). The plasmon is given for light polarised in the direction in which the crystal conducts best. That polarisation's ε₁ first rises through zero at 0.56 eV, but with an ε₂ of 7.3 that is too damped to count as a plasmon. That polarisation has no plasmon up to 24 eV.", "Up to 8 eV, the mean ε₂ of the transitions between bands has local peaks of 17 at 0.7 eV and 7.8 at 6.6 eV. For light polarised in the direction in which the crystal conducts best, the ε₂ of the transitions between bands is already over 1 at 0.3 eV, the lowest energy that is looked at, so no onset is given. But it falls under 1 higher up. Counting only energies below 5 eV, it stays there longest from 1.54 eV, and that stretch ends at 2.14 eV.", "At 633 nm, by axis, ε is −0.69 + 1.4i nearly perpendicular to the ab plane, 5.4 + 0.74i along b and 5.9 + 0.71i at 4° from a. Depending on the polarisation, the reflectance runs from 16 to 32%, a contrast of 16 points.", "Between 0.5 and 5 eV, a small sphere of it in water absorbs with its most prominent peak at 1.82 eV, where its cross-section for each volume is 28 μm² per μm³ and ε is −2.8 + 2.2i for the polarisation that absorbs most. The sphere's plasmon needs ε₁ near −3.5 and a small ε₂.", "From 1.50 eV to 1.89 eV the crystal is hyperbolic: ε₁ is negative for one polarisation and positive for another, and in both larger in size than ε₂. The loss matters least at 1.76 eV, where ε is −3.8 + 2.8i perpendicular to the ab plane and 5.5 + 0.80i along a. Its lower end is set by the negative ε₁, and just beyond it ε is −8.3 + 8.3i nearly perpendicular to the ab plane. Its upper end is set by the negative ε₁, and just beyond it ε is −1.5 + 1.6i nearly perpendicular to the ab plane.", "The remaining notes are on the crystal's structure and ground state.", "The crystal lies 11 meV per atom above another structure of this formula, one from our own calculations in space group Pnma.", "The magnetic order is undecided, since the lowest states are too close to rank with confidence."]}, "run_times": {"this_property": ["r²SCAN single point with independent-particle optics (30 atoms, 240 k-points, 190 empty bands, spin-polarised): 8.6 h on 16 vCPUs (AMD EPYC)."]}}